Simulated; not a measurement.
{"formula": "CaCd2O3", "space_group": "P-3m1", "property": "band gap", "method": {"name": "HSE06, without phonons or spin–orbit coupling, but for the values that name the coupling", "program": "dft", "known_error": "In our tests on 31 oxides and halides of Zn, Cd, Ga, In, Ge, Sn or Sb, HSE06's gap was nearly always narrower than the measured one, by 0.55 eV on average."}, "caution": "The crystal's structure or ground state is in some doubt; see the notes after the results.", "structure": {"cell": {"a": 3.365, "c": 8.087}, "sites": [["Ca", "1a", 0, 0, 0], ["Cd", "2d", "1/3", "2/3", 0.334], ["O", "1b", 0, 0, 0.5], ["O", "2d", "1/3", "2/3", 0.8348]], "relaxed_in": "r²SCAN", "starting_structure": "a calculated one from the Open Quantum Materials Database"}, "values": {"band_gap_eV": 2.33, "gap_type": "direct", "valence_top_at": "Γ", "conduction_bottom_at": "Γ", "least_direct_gap_eV": 2.33, "band_gap_with_spin_orbit_eV": 2.32}, "ground_state": {"method": "r²SCAN", "program": "dft", "energy_above_hull_meV_per_atom": 5, "band_gap_eV": 1.49, "magnetic_order": "none"}, "notes_on_the_results": {"notes": ["The gap with spin–orbit coupling is HSE06's, less the 0.01 eV that the coupling takes from the gap in r²SCAN on this structure.", "The remaining notes are on the crystal's structure and ground state.", "The crystal lies 5 meV per atom above another structure of this formula, one from Alexandria in space group Immm."]}, "run_times": {"this_property": ["HSE06 single point with band energies (6 atoms, 243 k-points, bands at 6 k-points): 24 s on 16 vCPUs (Intel Xeon).", "r²SCAN+SOC single point with band energies (6 atoms, 144 k-points, with a search for the band edges over many further k-points): 12 s on 16 vCPUs (Intel Xeon).", "Together these used 9.6 vCPU-minutes.", "Of these, the runs added for a study of the band edges with spin–orbit coupling (methods run: r²SCAN+SOC) used 3.2 vCPU-minutes.", "A calculation may also rest on runs that weren't added for it."]}}